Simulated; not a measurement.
{"formula": "Ba2NdCu3O6", "space_group": "P4/mmm", "property": "vacancy", "of": {"defect": "Cu vacancy", "site": ["Cu", "2h", 0.5, 0.5, 0.1441], "charge": 0}, "method": {"name": "r²SCAN supercell, relaxed in a fixed cell", "program": "our DFT code", "known_error": "In 25 pure metals the vacancy's energy was 0.3 eV from the measured one on average and up to 1.1 eV off; no alloy or metallic compound was checked, and of magnetic compounds only two oxides, whose O vacancies were 0.3 and 0.9 eV too high."}, "notes": ["It is in an antiferromagnetic supercell of 96 atoms that repeats every 11.0 Å.", "The 4f electrons of Nd are held in the core, so their moments are left out, and their number can't change beside a vacancy.", "In the compound the chemical potential of Cu is at most its element's, and wherever it is lower, the vacancy costs less by as much.", "An element's sites are numbered in the order in which the structure lists them.", "The remaining notes are on the crystal's structure and ground state.", "Nd is calculated as trivalent, with its 4f electrons held in the core, so their moment and levels are left out. Its PAW file is pslibrary's, regenerated with an added f projector that was set by agreement with VASP.", "Without a U, r²SCAN can turn an insulating oxide or halide with moments into a metal.", "r²SCAN can give a metal moments that are too large, or that the real one lacks, and can choose the wrong order."], "values": {"formation_energy_with_its_atom_put_in_its_element_eV": 1.47, "the_same_with_no_atom_moved_eV": 2.74, "element_as": "fcc Cu (space group Fm-3m)", "change_of_net_moment_without_4f_moments_muB": 0.6}, "structure": {"cell": {"a": 3.889, "c": 11.931}, "sites": [["Ba", "2g", 0, 0, 0.3091], ["Nd", "1a", 0, 0, 0], ["Cu", "1d", 0.5, 0.5, 0.5], ["Cu", "2h", 0.5, 0.5, 0.1441], ["O", "2h", 0.5, 0.5, 0.3495], ["O", "4i", 0, 0.5, 0.1288]], "relaxed_in": "r²SCAN", "starting_structure": "a calculated one from the Materials Project"}, "ground_state": {"method": "r²SCAN", "program": "our DFT code", "energy_above_hull_meV_per_atom": 0, "magnetic_order_without_4f_moments": "antiferromagnetic"}, "notes_on_the_results": {"notes": ["Of the sites that DFT relaxed, the cheapest is Cu2.", "Relaxing moves the nearest atoms: 4 O by 0.15 Å outwards.", "A learned potential (PET-OMat) gave DFT its first guesses, and found no other low minimum by pushing the atoms around this vacancy. Also relaxed: Cu1, 0.43 eV higher (its largest move is O's 0.31 Å and its shortest new contact is Cu–O at 2.04 Å). That comparison is only on the relaxation's coarser k-points."]}, "run_times": {"this_property": ["The learned potential PET-OMat, relaxations of a supercell with a vacancy (95 atoms, 2 defect positions): 67 s on 16 vCPUs (AMD EPYC).", "Our DFT code, r²SCAN relaxation in a fixed cell, 4 runs (3×3×3 k-mesh, spin-polarised): from 1.7 min (96 atoms, 5 steps) to 3.4 min (95 atoms, 7 steps) on 16 vCPUs (AMD EPYC), summing to 9.3 min.", "Our DFT code, r²SCAN single point, 5 runs (spin-polarised): from 20 s (24 atoms, 108 k-points) to 3.2 min (95 atoms, 96 k-points) on 16 vCPUs (AMD EPYC), summing to 7.5 min.", "Together these used 4.8 vCPU-hours.", "Its runs, timed or not, include those on the perfect crystal, but not any shared ones behind its element's energy."]}}